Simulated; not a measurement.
{"formula": "Ta2Rh2GaSb", "space_group": "I-42d", "property": "dielectric response", "method": {"name": "r²SCAN perturbation theory, at 0 K", "program": "dft"}, "notes": ["In our tests on crystals that have gaps under 1.5 eV and no Pb or Bi, the electronic permittivity was up to 40% off.", "The indices and the reflectance, at normal incidence, hold well below the gap and above the vibrations, and the polarisability is by Clausius and Mossotti's relation. A single permittivity is a mean over directions, and the single index and the reflectance follow from the mean electronic permittivity. The principal indices are listed lowest first, and the birefringence is their spread.", "Tensors have x along a and y in the plane of a and b, and a Born tensor is that of the atom at its site's listed position, with a row for each direction of the field.", "The listed frequencies are harmonic, at Γ and transverse, with each degenerate set given once. Stability away from Γ wasn't calculated.", "The static permittivity is for a cell that keeps its shape, so it leaves out any part from a piezoelectric strain.", "The values leave out spin–orbit coupling.", "The remaining notes are on the crystal's structure and ground state.", "In an intermetallic compound, boride, carbide or silicide of a transition metal, the gap in r²SCAN can be too wide as well as too narrow."], "caution": "Some of these results are doubtful; see the notes after them.", "values": {"static_permittivity": 26.4, "electronic_permittivity": 18.4, "ionic_permittivity": 7.93, "refractive_index": 4.29, "principal_refractive_indices": [4.293, 4.293, 4.294], "birefringence": 0.001, "reflectance_below_the_gap": 0.387, "electronic_polarisability_Å3_per_formula_unit": 22.6, "static_permittivity_tensor": [[26.4, 0, 0], [0, 26.4, 0], [0, 0, 26.4]], "electronic_permittivity_tensor": [[18.4, 0, 0], [0, 18.4, 0], [0, 0, 18.4]], "born_charges_e": [{"site": "Ta", "mean": 4.1, "tensor": [[4.37, 0.38, 0], [0.44, 3.86, 0], [0, 0, 4.08]]}, {"site": "Rh", "mean": -5.55, "tensor": [[-5.57, 0, 0], [0, -5.55, 0.02], [0, -0.32, -5.53]]}, {"site": "Ga", "mean": 1.23, "tensor": [[1.28, 0.11, 0], [-0.11, 1.28, 0], [0, 0, 1.14]]}, {"site": "Sb", "mean": 1.66, "tensor": [[1.61, -0.18, 0], [0.18, 1.61, 0], [0, 0, 1.77]]}], "infrared_active_frequencies_cm-1": [110, 120, 128, 137, 146, 148, 169, 173, 206, 214, 217, 227, 241, 244], "permittivity_that_each_adds": [0.07, 0.0, 0.01, 0.08, 0.0, 0.0, 0.77, 0.63, 0.0, 1.25, 1.34, 2.35, 0.77, 0.67], "other_optical_frequencies_cm-1": [113, 146, 147, 153, 195, 197, 210, 234, 236], "highest_polar_longitudinal_frequency_cm-1": 268}, "structure": {"cell": {"a": 6.063, "c": 12.086}, "sites": [["Ta", "8c", 0, 0, 0.244], ["Rh", "8d", 0.2476, 0.25, 0.125], ["Ga", "4a", 0, 0, 0], ["Sb", "4b", 0, 0, 0.5]], "relaxed_in": "r²SCAN", "starting_structure": "a calculated one from the Open Quantum Materials Database"}, "ground_state": {"method": "r²SCAN", "program": "dft", "energy_above_hull_meV_per_atom": 21, "magnetic_order": "none"}, "notes_on_the_results": {"notes": ["The k-mesh may be coarse for the vibrations. It wasn't refined further, since a small error in their forces would change the static permittivity by under 4%.", "The least direct gap is only 0.92 eV in r²SCAN, whose gaps are usually too narrow, so the electronic permittivity and the figures that grow with it may be too large. In our tests r²SCAN's ε∞ was 7% above measurement in GaAs, but 29% in Cu₂O, whose band edge has d states.", "Of the 7.93 that the ions add to the mean permittivity, 2.35 comes from the vibration at 227 cm⁻¹ (kinetic energy 57% Rh and 28% Sb), 1.34 from that at 217 cm⁻¹ (59% Rh and 38% Ga) and 1.25 from that at 214 cm⁻¹ (38% Rh, 33% Ga, 19% Ta and 10% Sb). The lowest vibration that adds 0.1 or more is at 169 cm⁻¹ (43% Ga, 41% Ta and 13% Sb), and adds 0.77. The polar vibrations' mean frequency, weighted by what each adds and taken over inverse squares, is 210 cm⁻¹.", "The lowest optical vibration's kinetic energy is 54% Ta and 34% Sb, and the highest one's 74% Rh and 23% Sb."], "on_the_method": {"known_error": "In our tests against measurements, in r²SCAN, electronic permittivities over 5, in transition metals' compounds, were typically 16% too high (12 crystals), and static ones from 20 to 40 were 16% off (20, mostly measured at room temperature)."}}, "run_times": {"this_property": ["r²SCAN DFPT Γ-point phonons, permittivity and Born charges with their ground state (12 atoms, 5×5×5 k-mesh, further k-points of its own for the field's response): 2.1 min on 16 vCPUs (Intel Xeon)."]}}